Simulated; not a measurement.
{"formula": "BaMgBiH", "space_group": "P3m1", "property": "refractive index and optical absorption", "method": {"name": "r²SCAN+rVV10 by independent particles, moved to HSE06's gap, without excitons, local fields, phonons or spin–orbit coupling", "program": "dft", "known_error": "In our tests on 54 crystals with direct gaps over 1.2 eV, it missed the refractive index measured below the gap by 3% on average, while Abbe numbers were about a quarter too high, and absorption near the edge was often only half the measured."}, "notes": ["If p, d or f levels of Bi form a band edge, spin–orbit coupling mixes them, which can shrink the spread between polarisations.", "The onsets share the error of HSE06's gap. In our tests on 56 compounds of Tl, Pb or Bi, HSE06 without spin–orbit coupling missed the measured gap by 0.5 eV on average, and was usually too wide.", "The remaining notes are on the crystal's structure and ground state.", "Without spin–orbit coupling, the gap in r²SCAN+rVV10 of a compound of Pb, Bi or Po can be far wider than the real one, as it is in PbTe and Bi₂Te₃.", "With spin–orbit coupling a gap in r²SCAN+rVV10 is usually too narrow, so it needn't be nearer the real one than the gap without."], "caution": "Some of these results are doubtful; see the notes after them.", "values": {"refractive_index_at_long_wavelengths": 2.96, "electronic_permittivity": 8.78, "refractive_index_at_589_nm": 3.63, "refractive_index_at_589_nm_by_polarisation": {"across c": 3.77, "along c": 3.32}, "birefringence_at_long_wavelengths": 0.221, "birefringence_at_589_nm": 0.451, "abbe_number": null, "onset_of_direct_absorption_at_1_per_μm_eV": 2.28, "onset_above_band_gap_eV": 0.28, "onset_of_direct_absorption_at_10_per_μm_eV": 2.51, "direct_absorption_at_589_nm_per_μm": 0, "efficiency_of_an_ideal_solar_cell_0.5_μm_thick_by_direct_absorption_percent": 14.2}, "structure": {"cell": {"a": 4.815, "c": 5.253}, "sites": [["Ba", "1a", 0, 0, 0], ["Mg", "1b", "1/3", "2/3", 0.4356], ["Bi", "1c", "2/3", "1/3", 0.5464], ["H", "1b", "1/3", "2/3", 0.0745]], "relaxed_in": "r²SCAN+rVV10", "starting_structure": "a calculated one from the Alexandria database"}, "ground_state": {"method": "r²SCAN+rVV10", "program": "dft", "energy_above_hull_meV_per_atom": 0, "magnetic_order": "none"}, "notes_on_the_results": {"notes": ["Every transition is moved up by 0.14 eV, which makes the least direct gap 2.28 eV, as in HSE06. The band gap in HSE06 is 2.00 eV, and without phonons nothing is absorbed between the two.", "The transition across r²SCAN+rVV10's least direct gap, at Γ, is allowed: its Kane energy 2|p|²/m is 8.00 eV, as a mean over polarisations (12 across c and 0.00 along c). That is summed over the 2 transitions within about 0.03 eV of the lowest.", "Some polarisation reaches 1 per μm at 2.28 eV, and at 2.42 eV all of them do, a spread of 0.15 eV. By axis, it is first reached at 2.28 eV across c and 2.42 eV along c.", "Up to 9 eV, the mean ε₂, smoothed by 0.1 eV, has a peak of 20 at 3.1 eV.", "The mean index rises by 0.8608 from 656 to 486 nm, for an Abbe number of 3.1, which doesn't count, since the crystal absorbs at or near those wavelengths.", "Sunlight (AM1.5G) offers 14.6 mA/cm² above the band gap of 2.00 eV, of which a film 500 nm thick on a mirror, with no reflection at its front, absorbs 9.2 by direct transitions. With only the radiative loss of a perfect absorber with that gap, a film's efficiency would be 14.2%.", "Spin–orbit coupling, which is left out, narrows the least direct gap by 0.48 eV, and may move the onsets by as much. The absorption at 589 nm could then be much stronger. A solar cell's efficiency could be far from this one."]}, "run_times": {"this_property": ["HSE06 single point with band energies (4 atoms, 5×5×5 k-mesh, bands at 5 k-points): 13 s on 16 vCPUs (AMD EPYC).", "r²SCAN+rVV10 single point with independent-particle optics (4 atoms, 180 k-points, 43 bands, k·p interpolation between the k-points): 10 s on 4 vCPUs (AMD EPYC).", "r²SCAN+rVV10 single point with independent-particle optics (4 atoms, 180 k-points, 1 k-point for the optics, 13 empty bands): 6 s on 4 vCPUs (AMD EPYC).", "Together these used 4.5 vCPU-minutes."]}}